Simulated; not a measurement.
{"formula": "V2WRu5", "space_group": "Pbam", "property": "plasma frequency and Fermi velocity", "method": {"name": "r²SCAN", "program": "The DFT code and BoltzTraP2 26.3.1", "known_error": "In our tests on 28 metals, its plasma frequencies missed the measured ones by 13% in the median and were mostly too high, most of all in the magnets Fe and FeSn, at 1.7 and 2.6 times the measured."}, "notes": ["BoltzTraP2 interpolated the bands from 1080 irreducible k-points. The sums over the Fermi surface are at 300 K, without spin–orbit coupling. The plasma frequency is Drude's, unscreened. All electrons are taken to have one mean free path λ, which isn't calculated. Correlations that make electrons heavier are left out."], "structure": {"cell": {"a": 5.262, "b": 10.244, "c": 4.158}, "sites": [["V", "4g", 0.1538, 0.3553, 0], ["W", "2b", 0, 0, 0.5], ["Ru", "2d", 0, 0.5, 0.5], ["Ru", "4g", 0.1852, 0.1094, 0], ["Ru", "4h", 0.1343, 0.7687, 0.5]], "relaxed_in": "r²SCAN", "starting_structure": "a calculated one from the Alexandria database"}, "values": {"plasma_frequency_eV": 3.1, "rms_fermi_velocity_1e5_m_per_s": 3.35, "resistivity_times_mean_free_path_1e-16_ohm_m2": 18.7, "lowest_plasma_frequency_eV": 2.96, "highest_plasma_frequency_eV": 3.3, "resistivity_times_mean_free_path_along_best_axis_1e-16_ohm_m2": 16.7, "resistivity_times_mean_free_path_along_worst_axis_1e-16_ohm_m2": 20.2}, "ground_state": {"method": "r²SCAN", "program": "dft", "energy_above_hull_meV_per_atom": 60, "magnetic_order": "none"}, "notes_on_the_results": {"notes": ["The plasma frequency is 3.30 eV along c, 3.03 along a and 2.96 along b, with a root mean square of 3.10. On their own k-mesh, these sums have 0.46 states per eV and atom at the Fermi level.", "The resistivity times λ is 16.7 × 10⁻¹⁶ Ω m² along c, 19.5 along a and 20.2 along b, with a harmonic mean of 18.7."]}, "run_times": {"this_property": ["r²SCAN single point with band energies, 8 runs (16 atoms, 210 k-points): from 12 s (bands at 72 k-points) to 75 s (bands at 540 k-points) on 16 vCPUs (Intel Xeon), summing to 6.2 min.", "BoltzTraP2, band interpolation and Boltzmann transport, 4 runs (16 atoms, 11 bands): from 3 s (72 irreducible k-points) to 12 s (1,080 irreducible k-points) on 4 vCPUs (AMD EPYC), summing to 23 s.", "Together these used 1.7 vCPU-hours."]}}